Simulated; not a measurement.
{"reaction": "SiCl3(O2CH) → SiHCl3 + CO2", "what": "β-Hydride elimination from O2CH in trichloro(formato)silane, in the gas", "ligands": {"O2CH": "formato"}, "about": "Each species is calculated as one uncharged molecule in vacuum, in its lowest form found, whatever its form in a real solid, liquid or vapour. Molecules are chosen to fill series, and some have never been made.", "series": ["β-Hydride elimination from O2CH in MCl3(O2CH), in the gas", "β-Hydride elimination from X in SiCl3X, in the gas", "β-Hydride elimination from O2CH in Si(O2CH)Z3, in the gas"], "method": {"program": "The DFT code, in Gaussian basis sets, with all electrons and scalar relativity (X2C).", "structures": "Shapes, conformers and spins were searched with the learned potential OrbMol-v2. The lowest few of each spin were then relaxed in PBE0-D3(BJ), which also gave the harmonic vibrations. That used x2c-TZVPPall on C and H, and the energies' basis on other atoms.", "energies": "Single points on those structures, each with a search for lower electronic states, in x2c-TZVPPall (quadruple zeta from K on) with added diffuse functions, and with no counterpoise correction. Open shells are unrestricted, and so is a singlet where that lowers it. Each species has the spin that is lowest in ωB97M-V, which is the main method. ωB97M(2) is a double hybrid.", "CCSD(T)": "On restricted Hartree–Fock orbitals, in x2c-TZVPPall, plus MP2's change on going to x2c-QZVPPall with added diffuse functions. Hf to Hg instead have cc-pwCVTZ-PP and cc-pwCVQZ-PP, with core potentials. The valence is correlated, with any shells just under it, and the rest is frozen. It isn't extrapolated to a complete basis.", "thermal_terms": "An ideal gas at 1 bar, of rigid rotors with PBE0-D3(BJ)'s unscaled harmonic vibrations. The entropy of modes under about 100 cm⁻¹ is damped by Grimme's formula. Only one conformer counts, so entropies and free energies of floppy molecules are rough. All the methods share these terms, and the spin–orbit shift.", "charges_and_bond_orders": "Intrinsic charges and spin populations come from the DFT code's own form of intrinsic atomic orbitals, and bond orders are Wiberg–Mayer indices in similar orbitals.", "spin_orbit_coupling": "Only degenerate radicals' first-order lowering is counted, from their PBE0 orbitals, or for a free atom from the DFT code's built-in PBE atom."}, "check_against_measurements": "This kind of step is unchecked, as the check had no such case. On 16 measured enthalpies of reductive elimination (of H2, CH4, SiH4 or a halogen, mostly from groups 13 and 14), ωB97M-V is off by a mean of 11 kJ/mol (3.7%), and passes the marks that were set beforehand.", "check_of_the_search": "Of 139 random reactions that were searched again, with 2.5 times the effort and other random starts, 0 of 263 species and 2 of 32 saddles came out over 4 kJ/mol lower. The largest fall in a barrier was 41 kJ/mol (13%). The reaction enthalpies moved by a mean of 0.1 kJ/mol (0.04%). That leaves out 1 whose repeat hadn't ended.", "products_less_reactants": {"enthalpy_at_298_K_kJ_per_mol": {"ωB97M-V": 62.8, "PBE0-D3(BJ)": 57.4, "r²SCAN-D4": 55.0, "ωB97M(2)": 56.3, "CCSD(T)": 60.6}, "agreement": "The 5 values agree on its sign. They span 8 kJ/mol, or 12% of ωB97M-V's.", "its_parts_kJ_per_mol": {"ωB97M-V electronic energy": 72.9, "spin–orbit shift": 0.0, "PBE0-D3(BJ) zero-point energy": -10.9, "heating to 298 K": 0.9}, "PBE0-D3(BJ)_entropy_at_298_K_J_per_mol_K": 139, "ωB97M-V_Gibbs_energy_at_1_bar_kJ_per_mol": {"298 K": 21, "500 K": -8, "700 K": -37}, "D3(BJ)_dispersion's_part_of_PBE0's_value_kJ_per_mol": 9.3}, "barrier": {"path": "One step, in the reactant's spin, in which a hydrogen moves from the ligand's β carbon to the centre, through a four-membered ring. No other mechanism was searched, and one may be faster.", "search": "It's the lowest found in 16 tries with the learned potential OrbMol-v2, refined in PBE0-D3(BJ). It was followed downhill to both sides in PBE0-D3(BJ) too.", "check_against_measurements": "This reaction counts as unchecked, as the check had too few cases like it. A check on 9 measured activation energies (of β-hydride elimination from alkyls of B, Al and Ga, and of the decay of SiH4, Si2H6 and GeH4) missed its marks, as only 5 gave a saddle in PBE0. With ωB97M-V added for such saddles, 9 of the same cases give one, and ωB97M-V is off by a mean of 10 kJ/mol (6.3%), and most on Si2H6, whose saddle lies under its products. Its changes between like molecules are 83% off, and too few are clear for a verdict.", "from_the_separate_reactants_to_the_saddle_without_tunnelling": {"enthalpy_at_298_K_kJ_per_mol": {"ωB97M-V": 239.2, "PBE0-D3(BJ)": 221.0, "r²SCAN-D4": 214.3, "ωB97M(2)": 240.2, "CCSD(T)": 245.6}, "agreement": "The 5 values agree on its sign. They span 31 kJ/mol, or 13% of ωB97M-V's.", "its_parts_kJ_per_mol": {"ωB97M-V electronic energy": 251.3, "spin–orbit shift": 0.0, "PBE0-D3(BJ) zero-point energy": -11.1, "heating to 298 K": -1.0}, "PBE0-D3(BJ)_entropy_at_298_K_J_per_mol_K": -8, "ωB97M-V_Gibbs_energy_at_1_bar_kJ_per_mol": {"298 K": 241, "500 K": 243, "700 K": 244}, "D3(BJ)_dispersion's_part_of_PBE0's_value_kJ_per_mol": -0.5}, "saddle_in_PBE0-D3(BJ)": {"imaginary_wavenumber_cm⁻¹": 493, "breaking": [{"bond": "C–H", "length_Å": 1.446, "order": 0.35}, {"bond": "Si–O", "length_Å": 1.99, "order": 0.3}], "forming": [{"bond": "Si–H", "length_Å": 1.624, "order": 0.43}], "moving_hydrogen's_intrinsic_charge_e": -0.08, "centre's_intrinsic_charge_e": 1.15, "atoms_Å": "Si 0.000 0.000 0.000; Cl -0.695 -0.560 -1.820; Cl 1.197 1.625 -0.470; Cl 1.308 -1.240 0.927; O -1.519 -0.941 0.876; C -1.866 0.122 1.391; O -2.605 0.705 2.074; H -0.868 1.043 0.892"}}, "rates": {"method": "Transition-state theory for this one path, with no tunnelling or recrossing. It's capped where the step or its reverse would outrun the collisions of hard spheres 5 Å across. It's the forward rate alone, in the high-pressure limit, so a small molecule at a reactor's pressure can be far slower, and a surface far faster. The rates aren't checked against measurements, and an error of 10 kJ/mol changes one 8-fold at 300 °C. The methods share their entropies, whose error can be tenfold too, and isn't in the spread.", "200 °C": {"log10_of_the_rate_per_s": {"ωB97M-V": -13.8, "PBE0-D3(BJ)": -11.8, "r²SCAN-D4": -11.0, "ωB97M(2)": -13.9, "CCSD(T)": -14.5}, "spread_across_methods_in_powers_of_ten": 3.5, "in_ωB97M-V": {"set_by": "the saddle", "ΔH_kJ_per_mol": 239, "log10_of_the_prefactor_of_exp(−ΔH/RT)_per_s": 12.6}}, "300 °C": {"log10_of_the_rate_per_s": {"ωB97M-V": -9.1, "PBE0-D3(BJ)": -7.4, "r²SCAN-D4": -6.8, "ωB97M(2)": -9.2, "CCSD(T)": -9.7}, "spread_across_methods_in_powers_of_ten": 2.9, "in_ωB97M-V": {"set_by": "the saddle", "ΔH_kJ_per_mol": 238, "log10_of_the_prefactor_of_exp(−ΔH/RT)_per_s": 12.6}}, "400 °C": {"log10_of_the_rate_per_s": {"ωB97M-V": -5.8, "PBE0-D3(BJ)": -4.4, "r²SCAN-D4": -3.9, "ωB97M(2)": -5.9, "CCSD(T)": -6.3}, "spread_across_methods_in_powers_of_ten": 2.4, "in_ωB97M-V": {"set_by": "the saddle", "ΔH_kJ_per_mol": 238, "log10_of_the_prefactor_of_exp(−ΔH/RT)_per_s": 12.7}}}, "species": [{"species": "SiCl3(O2CH)", "name": "trichloro(formato)silane", "formula": "CHCl3O2Si", "spin": "singlet", "starts_relaxed": {"by the learned potential": 32, "by DFT, until clearly higher": 4}, "in_PBE0-D3(BJ)": {"bonds_to_the_centre": [{"ligand": "Cl", "count": 3, "distances_Å": {"Si–Cl": 2.018}, "bond_order": 0.92, "relaxed_force_constant_N_per_m": 315, "ligand's_intrinsic_charge_e": -0.28}, {"ligand": "O2CH", "count": 1, "binds": "by 1 of its 2 possible donor atoms", "distances_Å": {"Si–O": [1.656, 2.982]}, "sum_of_those_bonds'_orders": 0.71, "relaxed_force_constant_N_per_m": 396, "ligand's_intrinsic_charge_e": -0.47}], "angles_degrees": {"Cl–Si–Cl": [110, 111], "Cl–Si–O": [104, 111]}, "centre's_charge_e": {"intrinsic": 1.31, "Bader": 3.05}, "dipole_moment_D": 1.6, "highest_filled_level_eV": -8.99, "orbital_gap_eV": 8.02, "zero_point_energy_kJ_per_mol": 79.1, "entropy_at_298_K_J_per_mol_K": 389, "strongest_harmonic_infrared_bands_[cm⁻¹,km/mol]": [[625, 160], [638, 213], [784, 91], [1183, 588], [1837, 265]], "atoms_Å": "Si 0.000 0.000 0.000; Cl 0.025 -0.772 -1.864; Cl 1.014 1.742 0.036; Cl 0.792 -1.322 1.299; O -1.607 0.247 0.318; C -2.078 0.759 1.472; O -1.403 1.092 2.394; H -3.173 0.823 1.434"}}, {"species": "SiHCl3", "name": "trichlorosilane (TCS)", "formula": "HCl3Si", "spin": "singlet", "starts_relaxed": {"by the learned potential": 16, "by DFT, until clearly higher": 3}, "in_PBE0-D3(BJ)": {"bonds_to_the_centre": [{"ligand": "H", "count": 1, "distances_Å": {"Si–H": 1.468}, "bond_order": 0.87, "relaxed_force_constant_N_per_m": 304, "ligand's_intrinsic_charge_e": -0.12}, {"ligand": "Cl", "count": 3, "distances_Å": {"Si–Cl": 2.03}, "bond_order": 0.91, "relaxed_force_constant_N_per_m": 300, "ligand's_intrinsic_charge_e": -0.3}], "angles_degrees": {"Cl–Si–Cl": [109, 110], "Cl–Si–H": [109]}, "centre's_charge_e": {"intrinsic": 1.02, "Bader": 2.89}, "dipole_moment_D": 0.8, "highest_filled_level_eV": -9.41, "orbital_gap_eV": 8.99, "zero_point_energy_kJ_per_mol": 37.0, "entropy_at_298_K_J_per_mol_K": 315, "strongest_harmonic_infrared_bands_[cm⁻¹,km/mol]": [[248, 6], [493, 23], [600, 275], [796, 242], [2303, 48]], "atoms_Å": "Si 0.000 0.000 0.000; H 1.067 -0.808 -0.602; Cl 0.618 1.927 0.159; Cl -0.438 -0.725 1.845; Cl -1.654 -0.085 -1.173"}}, {"species": "CO2", "name": "carbon dioxide", "formula": "CO2", "smiles": "O=C=O", "spin": "singlet"}], "run_times": ["search over shapes, conformers and spins, with the learned potential OrbMol-v2, 3 runs (3 to 8 atoms): 7 to 52 s each on 4 vCPUs (AMD EPYC).", "PBE0-D3(BJ) relaxations and vibrations, in the DFT code, 3 runs (3 to 8 atoms): 24 to 335 s each on 4 vCPUs (AMD EPYC).", "single points in four functionals, with PBE0's charges and bond orders, in the DFT code, 4 runs (3 to 8 atoms): 18 to 99 s each on 4 vCPUs (AMD EPYC).", "CCSD(T) in a triple-zeta basis, and MP2 in a quadruple-zeta one, in the DFT code, 2 runs (8 atoms): 40 to 42 s each on 16 vCPUs (AMD EPYC).", "CCSD(T) in a triple-zeta basis, and MP2 in a quadruple-zeta one, in the DFT code (5 atoms): 10 s on 8 vCPUs (AMD EPYC).", "CCSD(T) in a triple-zeta basis, and MP2 in a quadruple-zeta one, in the DFT code (3 atoms): 6 s on 4 vCPUs (AMD EPYC).", "search for the saddle point, with the learned potential OrbMol-v2 (8 atoms): 88 s on 4 vCPUs (AMD EPYC).", "PBE0-D3(BJ) saddle search and vibrations, in the DFT code (8 atoms): 321 s on 4 vCPUs (AMD EPYC)."]}